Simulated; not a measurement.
{"formula": "KAsOF4", "space_group": "P2_1/c", "property": "band gap under pressure", "method": {"name": "r²SCAN, from cells of slightly less and more volume with the shape and atoms relaxed, at 0 K", "program": "dft", "known_error": "In our tests of r²SCAN on nine mostly stiff crystals without moments, the gap's dE/d ln V was on average 1.0 eV from the measured one and its dE/dP 7 meV per GPa, though a soft crystal's error per GPa can be many times that."}, "notes": ["The remaining notes are on the crystal's structure and ground state.", "The gap of a halide in r²SCAN is typically 25 to 35% too narrow, by our tests."], "caution": "Some of these results are doubtful; see the notes after them.", "structure": {"cell": {"a": 5.148, "b": 5.732, "c": 14.287, "beta": 109.79}, "sites": [["K", "4e", 0.1566, 0.1315, 0.1504], ["As", "4e", 0.4808, 0.1207, 0.418], ["O", "4e", 0.3111, 0.1112, 0.5088], ["F", "4e", 0.2455, 0.5789, 0.8367], ["F", "4e", 0.2845, 0.6585, 0.52], ["F", "4e", 0.2681, 0.157, 0.8481], ["F", "4e", 0.3426, 0.6116, 0.1684]], "relaxed_in": "r²SCAN", "starting_structure": "a measured one from the Crystallography Open Database"}, "values": {"gap_slope_with_pressure_meV_per_GPa": -7.6, "gap_slope_with_log_volume_eV": 0.12, "least_direct_gap_slope_with_log_volume_eV": -0.97, "hydrostatic_bulk_modulus_GPa": 16.4}, "ground_state": {"method": "r²SCAN", "program": "dft", "energy_above_hull_meV_per_atom": 0, "band_gap_eV": 5.0, "magnetic_order": "none"}, "notes_on_the_results": {"notes": ["With 2% less and more volume (steps of 0.02 in ln V), and the shape and atoms relaxed, the pressure changes by +0.36 and −0.30 GPa, which is a bulk modulus of 16.4 GPa. Each 1% of volume changes a by 0.67%, b by 0.27% and c by 0.08%, and the angles too.", "The r²SCAN gap changes by −2 meV when squeezed and by +3 meV when stretched, so dE/d ln V is 0.12 eV and dE/dP is −7.6 meV per GPa.", "The least direct gap changes by +19 meV when squeezed and by −20 meV when stretched, so its dE/d ln V is −0.97 eV and its dE/dP is 59.1 meV per GPa.", "A slope of under 1 eV in the volume is within the method's error, so even its sign is unsure."]}, "run_times": {"this_property": ["r²SCAN relaxation in a fixed cell, 9 runs (28 atoms, 100 k-points): from 16 s (4 steps) to 36 s (5 steps) on 16 vCPUs (AMD EPYC), summing to 3.7 min.", "r²SCAN single point with band energies, 3 runs (28 atoms, 24 k-points, bands at 39 k-points): 11 to 14 s each on 16 vCPUs (AMD EPYC), summing to 37 s.", "Together these used 69 vCPU-minutes."]}}